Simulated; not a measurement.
{"formula": "Sr4Au3Al", "space_group": "Pmm2", "property": "plasma frequency and Fermi velocity", "method": {"name": "r²SCAN", "program": "The DFT code and BoltzTraP2 26.3.1", "known_error": "In our tests on 28 metals, its plasma frequencies missed the measured ones by 13% in the median and were mostly too high, most of all in the magnets Fe and FeSn, at 1.7 and 2.6 times the measured."}, "notes": ["BoltzTraP2 interpolated the bands from 990 irreducible k-points. The sums over the Fermi surface are at 300 K, without spin–orbit coupling. The plasma frequency is Drude's, unscreened. All electrons are taken to have one mean free path λ, which isn't calculated. Correlations that make electrons heavier are left out."], "values": {"plasma_frequency_eV": 3.22, "rms_fermi_velocity_1e5_m_per_s": 4.07, "resistivity_times_mean_free_path_1e-16_ohm_m2": 21.6, "lowest_plasma_frequency_eV": 2.3, "highest_plasma_frequency_eV": 3.85, "resistivity_times_mean_free_path_along_best_axis_1e-16_ohm_m2": 16.2, "resistivity_times_mean_free_path_along_worst_axis_1e-16_ohm_m2": 40.0}, "structure": {"cell": {"a": 4.445, "b": 4.673, "c": 11.723}, "sites": [["Sr", "1a", 0, 0, 0], ["Sr", "1b", 0, 0.5, 0.2937], ["Sr", "1c", 0.5, 0, 0.5066], ["Sr", "1d", 0.5, 0.5, 0.7802], ["Au", "1a", 0, 0, 0.7188], ["Au", "1b", 0, 0.5, 0.5692], ["Au", "1c", 0.5, 0, 0.1987], ["Al", "1d", 0.5, 0.5, 0.0912]], "relaxed_in": "r²SCAN", "starting_structure": "a calculated one from the Alexandria database"}, "ground_state": {"method": "r²SCAN", "program": "dft", "energy_above_hull_meV_per_atom": 39, "magnetic_order": "none"}, "notes_on_the_results": {"notes": ["The plasma frequency is 3.85 eV along b, 3.33 along a and 2.30 along c, with a root mean square of 3.22. On their own k-mesh, these sums have 0.73 states per eV and atom at the Fermi level.", "The resistivity times λ is 16.2 × 10⁻¹⁶ Ω m² along b, 19.1 along a and 40.0 along c, with a harmonic mean of 21.6."]}, "run_times": {"this_property": ["r²SCAN single point with band energies (8 atoms, 196 k-points, bands at 64 k-points): 40 s on 4 vCPUs (AMD EPYC).", "r²SCAN single point with band energies, 6 runs (8 atoms, 196 k-points): from 13 s (bands at 158 k-points) to 39 s (bands at 990 k-points) on 16 vCPUs (AMD EPYC), summing to 2.3 min.", "BoltzTraP2, band interpolation and Boltzmann transport, 4 runs (8 atoms, 7 bands): from 5 s (64 irreducible k-points) to 11 s (990 irreducible k-points) on 4 vCPUs (AMD EPYC), summing to 28 s.", "Together these used 41 vCPU-minutes."]}}